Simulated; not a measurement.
{"material": "amorphous Lu₀.₉Al₀.₁O₁.₅ on GaP", "family": "amorphous insulators on silicon, germanium and other cubic channels", "design": {"channel": "GaP", "host": "Lu", "guest": "Al", "share": 0.1, "nitrogen": 0}, "what": "one periodic stack of amorphous Lu₀.₉Al₀.₁O₁.₅ and GaP(001), with two interfaces", "formula": "Al5Ga48Lu43O84P40", "method": "A stack is periodic, with two abrupt interfaces on GaP(001), and has no native oxide, interlayer, hydrogen or fixed charge. Both of the channel's faces end in Ga. The insulator has just enough extra anions to take the electrons of the faces' cut bonds. The insulator was melted and quenched between the faces by the learned potential PET-MAD, with every mass set to 25 u, under restraints that keep the channel whole, its back bonds free of anions, the anions apart and the film unpolarised. Then r²SCAN relaxed it for up to about eight steps at one k-point, with the channel's inner planes held, and lined up the two sides by the potentials at their atoms. The insulator's edges are medians over 6 cells of the glass alone, which PET-MAD quenched and r²SCAN relaxed. They are from PBE0 with 1/ε∞ of exact exchange, in one snapshot of PET-MAD's zero-point and 300 K vibrations. The channel's edges are HSE06's at r²SCAN's lattice, with the valence edge raised as spin–orbit coupling raises r²SCAN's. The code is our DFT code, but for the channel's lattice and spin–orbit shift and the glass's ε∞, which are VASP's.", "check_against_measurements": {"summary": "This method failed its check, against internal photoemission from one group on 12 channels and photoemission from seven groups on silicon. Between channels, a change in the insulator's conduction edge over the channel's valence edge was 0.68 eV off (root mean square), where 0.5 was allowed and predicting no change gives 0.70. A change of insulator was 0.69 eV off for electrons, against 0.64, and 0.87 for holes, against 0.92. Without silica, both were about twice as far off as predicting no change. Against internal photoemission, the conduction edges of insulators other than silica lay 0.5 eV too low on silicon, on average, and 0.5 eV too high on germanium. Barriers for holes were 0.7 eV too high on average, and Al₂O₃'s and HfO₂'s on silicon 0.9 to 2.3 eV too high. Nine of the alloy channels weren't compared, SiGe among them. The channel's gap, which the barrier for electrons subtracts, is unchecked, as are the density, the permittivity and the bonds.", "properties": {}}, "caveats": ["The potential feels no long-range field, and it sets where the ions near the interface end up, and so the interface's dipole. Melting eight pairs again in r²SCAN moved their mean barriers by up to 0.7 eV, and the standard errors leave that out.", "A stack has a gap if r²SCAN gives it over 0.3 eV at its one k-point. The others are averaged in, and the mean is unsound if they are the majority.", "By our own rule, a cell is partly crystallised if its cations' strongest Bragg peak is over half a perfect crystal's. Glassy ones have 0.15 to 0.4 of it, and some lie between.", "The hybrid's gaps of these glasses can miss those of real films by about 2 eV either way. Silica's is 9.9 eV against a measured 8.9 (Afanas'ev and Stesmans, 2000)."], "this_stack": {"electron_barrier_ev": 1.385, "hole_barrier_ev": 2.101, "r2scan_gap_at_one_k_point_ev": 2.089}, "mean_of_all_stacks": {"electron_barrier_ev": 1.493, "hole_barrier_ev": 1.993, "percent_with_a_gap": 100.0}, "partly_crystallised": false, "strongest_bragg_peak_of_the_cations": 0.345, "mean_atom_of_the_channel_faces": {"bonds_to_insulator_anions": 1.938, "bonds_to_insulator_cations": 0.0, "bonds_along_the_face": 0.0, "share_with_under_four_bonds": 0.062}, "largest_force_left_ev_angstrom": 0.242, "quench_ps": 14.1, "structure_from_learned_potential": {"lattice_angstrom": [[10.9, 0.0, 0.0], [0.0, 10.9, 0.0], [0.0, 0.0, 30.572]], "sites_fractional": [["Ga", 0.9595, 0.9887, 0.4511], ["Ga", 0.2682, 0.2711, 0.4539], ["Ga", 0.0021, 0.5066, 0.4386], ["Ga", 0.213, 0.7468, 0.4447], ["Ga", 0.5085, 0.0121, 0.4417], ["Ga", 0.7877, 0.2822, 0.447], ["Ga", 0.5067, 0.4745, 0.4557], ["Ga", 0.7689, 0.7478, 0.4432], ["P", 0.1344, 0.3716, 0.4034], ["P", 0.3701, 0.1309, 0.4036], ["P", 0.1092, 0.8851, 0.401], ["P", 0.3784, 0.627, 0.4112], ["P", 0.6289, 0.3745, 0.4028], ["P", 0.8744, 0.1304, 0.4021], ["P", 0.6258, 0.8719, 0.4036], ["P", 0.8761, 0.6265, 0.3949], ["Ga", 0.005, 0.2494, 0.3574], ["Ga", 0.2463, 0.0, 0.3574], ["Ga", 0.0021, 0.7546, 0.3542], ["Ga", 0.2567, 0.5037, 0.3596], ["Ga", 0.5018, 0.2516, 0.357], ["Ga", 0.7499, 0.0033, 0.3571], ["Ga", 0.4952, 0.7463, 0.3592], ["Ga", 0.7464, 0.4988, 0.3554], ["P", 0.125, 0.125, 0.312], ["P", 0.375, 0.375, 0.312], ["P", 0.125, 0.625, 0.312], ["P", 0.375, 0.875, 0.312], ["P", 0.625, 0.125, 0.312], ["P", 0.875, 0.375, 0.312], ["P", 0.625, 0.625, 0.312], ["P", 0.875, 0.875, 0.312], ["Ga", 0.0, 0.0, 0.2674], ["Ga", 0.25, 0.25, 0.2674], ["Ga", 0.0, 0.5, 0.2674], ["Ga", 0.25, 0.75, 0.2674], ["Ga", 0.5, 0.0, 0.2674], ["Ga", 0.75, 0.25, 0.2674], ["Ga", 0.5, 0.5, 0.2674], ["Ga", 0.75, 0.75, 0.2674], ["P", 0.125, 0.375, 0.2228], ["P", 0.375, 0.125, 0.2228], ["P", 0.125, 0.875, 0.2228], ["P", 0.375, 0.625, 0.2228], ["P", 0.625, 0.375, 0.2228], ["P", 0.875, 0.125, 0.2228], ["P", 0.625, 0.875, 0.2228], ["P", 0.875, 0.625, 0.2228], ["Ga", 0.0, 0.25, 0.1783], ["Ga", 0.25, 0.0, 0.1783], ["Ga", 0.0, 0.75, 0.1783], ["Ga", 0.25, 0.5, 0.1783], ["Ga", 0.5, 0.25, 0.1783], ["Ga", 0.75, 0.0, 0.1783], ["Ga", 0.5, 0.75, 0.1783], ["Ga", 0.75, 0.5, 0.1783], ["P", 0.125, 0.125, 0.1337], ["P", 0.375, 0.375, 0.1337], ["P", 0.125, 0.625, 0.1337], ["P", 0.375, 0.875, 0.1337], ["P", 0.625, 0.125, 0.1337], ["P", 0.875, 0.375, 0.1337], ["P", 0.625, 0.625, 0.1337], ["P", 0.875, 0.875, 0.1337], ["Ga", 0.0047, 0.989, 0.0871], ["Ga", 0.2574, 0.2427, 0.0921], ["Ga", 0.0007, 0.4952, 0.0912], ["Ga", 0.2538, 0.7514, 0.0877], ["Ga", 0.5024, 0.0001, 0.0855], ["Ga", 0.754, 0.2433, 0.0887], ["Ga", 0.499, 0.5055, 0.0906], ["Ga", 0.7456, 0.7564, 0.0866], ["P", 0.1242, 0.3575, 0.0518], ["P", 0.3808, 0.1364, 0.0411], ["P", 0.1351, 0.8672, 0.0366], ["P", 0.3812, 0.6286, 0.043], ["P", 0.6296, 0.3831, 0.0474], ["P", 0.8691, 0.1046, 0.043], ["P", 0.6172, 0.875, 0.0348], ["P", 0.8801, 0.6238, 0.047], ["Ga", 0.0209, 0.2143, 0.0083], ["Ga", 0.2451, 0.0269, 0.9946], ["Ga", 0.0397, 0.6896, 0.0015], ["Ga", 0.2495, 0.4858, 0.0121], ["Ga", 0.4822, 0.3057, 0.0016], ["Ga", 0.758, 0.9855, 0.9879], ["Ga", 0.505, 0.7271, 0.9868], ["Ga", 0.7391, 0.5176, 0.0035], ["O", 0.6406, 0.0469, 0.575], ["Lu", 0.9149, 0.8089, 0.7232], ["Lu", 0.8767, 0.6303, 0.6256], ["O", 0.7293, 0.6625, 0.4929], ["O", 0.5221, 0.8297, 0.7404], ["O", 0.349, 0.7515, 0.616], ["O", 0.261, 0.8216, 0.7251], ["Lu", 0.8826, 0.1145, 0.7046], ["O", 0.0975, 0.6259, 0.4669], ["O", 0.4126, 0.796, 0.8371], ["O", 0.6586, 0.3634, 0.6635], ["O", 0.9799, 0.6983, 0.9451], ["O", 0.3107, 0.545, 0.6867], ["O", 0.7379, 0.7643, 0.6078], ["O", 0.1914, 0.2442, 0.8981], ["O", 0.5679, 0.816, 0.5474], ["Lu", 0.0159, 0.8771, 0.9166], ["Lu", 0.795, 0.6779, 0.9277], ["O", 0.9882, 0.0617, 0.8885], ["Al", 0.7619, 0.3805, 0.6164], ["O", 0.8909, 0.3331, 0.5744], ["Lu", 0.8755, 0.2426, 0.823], ["Lu", 0.1759, 0.0365, 0.5246], ["O", 0.4485, 0.7492, 0.931], ["O", 0.7855, 0.512, 0.7625], ["O", 0.7664, 0.7965, 0.7705], ["O", 0.5448, 0.6665, 0.6653], ["Al", 0.0436, 0.1989, 0.9139], ["O", 0.1024, 0.4421, 0.7361], ["Lu", 0.8105, 0.6531, 0.8156], ["O", 0.3088, 0.302, 0.7834], ["O", 0.1642, 0.7868, 0.8856], ["O", 0.9945, 0.9253, 0.6603], ["O", 0.3876, 0.3719, 0.4816], ["Lu", 0.2566, 0.1782, 0.8374], ["Lu", 0.296, 0.1717, 0.6215], ["O", 0.949, 0.3122, 0.8825], ["O", 0.856, 0.8682, 0.4739], ["Lu", 0.9336, 0.5107, 0.7174], ["O", 0.5966, 0.6129, 0.8041], ["O", 0.8947, 0.4293, 0.6521], ["O", 0.4505, 0.4871, 0.8652], ["Lu", 0.6384, 0.6568, 0.7333], ["O", 0.0028, 0.9773, 0.7503], ["O", 0.9978, 0.062, 0.5025], ["O", 0.5627, 0.2851, 0.9494], ["Lu", 0.0366, 0.9839, 0.8194], ["O", 0.9268, 0.851, 0.8554], ["O", 0.8222, 0.8785, 0.9449], ["Lu", 0.7662, 0.2896, 0.9276], ["O", 0.1877, 0.5616, 0.5584], ["O", 0.648, 0.6394, 0.975], ["O", 0.5108, 0.0545, 0.4983], ["O", 0.7156, 0.2757, 0.8631], ["Lu", 0.3328, 0.8739, 0.8919], ["O", 0.9648, 0.2846, 0.9582], ["Al", 0.0199, 0.9653, 0.6056], ["O", 0.3579, 0.9878, 0.5652], ["O", 0.1988, 0.3491, 0.6126], ["Lu", 0.5992, 0.1761, 0.6427], ["O", 0.552, 0.9752, 0.6539], ["Lu", 0.5057, 0.1043, 0.9298], ["Lu", 0.132, 0.2602, 0.7483], ["Lu", 0.7385, 0.9406, 0.6336], ["O", 0.1816, 0.499, 0.8872], ["O", 0.4927, 0.0489, 0.7848], ["O", 0.07, 0.1781, 0.6862], ["Lu", 0.0122, 0.4777, 0.9208], ["Lu", 0.5566, 0.2554, 0.5269], ["O", 0.8774, 0.2712, 0.7499], ["Lu", 0.7543, 0.9489, 0.878], ["O", 0.9334, 0.5842, 0.867], ["O", 0.413, 0.2438, 0.5749], ["O", 0.2208, 0.2204, 0.5081], ["O", 0.7055, 0.7458, 0.8727], ["Lu", 0.2984, 0.3969, 0.552], ["O", 0.3441, 0.0005, 0.9468], ["Lu", 0.5793, 0.1663, 0.8342], ["Lu", 0.6621, 0.9662, 0.7567], ["Lu", 0.434, 0.8333, 0.6776], ["O", 0.2678, 0.0881, 0.7434], ["O", 0.2108, 0.8426, 0.4953], ["O", 0.5644, 0.9984, 0.8777], ["Lu", 0.8199, 0.1499, 0.5569], ["O", 0.8147, 0.6642, 0.6917], ["O", 0.0991, 0.1068, 0.5927], ["Lu", 0.02, 0.2849, 0.6251], ["O", 0.7809, 0.9453, 0.7021], ["Al", 0.281, 0.8872, 0.6003], ["O", 0.9157, 0.663, 0.5541], ["O", 0.1298, 0.8662, 0.5796], ["Al", 0.5162, 0.968, 0.5487], ["O", 0.2353, 0.9838, 0.8329], ["O", 0.1057, 0.1012, 0.9715], ["O", 0.8085, 0.48, 0.9484], ["Lu", 0.2283, 0.5876, 0.6269], ["O", 0.3535, 0.3952, 0.9768], ["O", 0.2731, 0.5951, 0.7947], ["Lu", 0.4389, 0.4726, 0.7947], ["O", 0.8195, 0.1453, 0.6382], ["O", 0.4239, 0.2089, 0.8758], ["O", 0.1257, 0.5547, 0.9809], ["Lu", 0.688, 0.3492, 0.736], ["Lu", 0.5246, 0.6672, 0.8658], ["O", 0.6007, 0.4461, 0.5063], ["O", 0.8789, 0.9575, 0.5773], ["Lu", 0.1915, 0.6226, 0.7334], ["Lu", 0.554, 0.663, 0.5953], ["O", 0.6668, 0.2795, 0.5835], ["Lu", 0.4365, 0.1923, 0.7406], ["O", 0.4178, 0.51, 0.5977], ["O", 0.7345, 0.2111, 0.4978], ["O", 0.4211, 0.2475, 0.6708], ["Lu", 0.7774, 0.8095, 0.5394], ["O", 0.0614, 0.6342, 0.6653], ["O", 0.7119, 0.0918, 0.9431], ["O", 0.0669, 0.1813, 0.8092], ["O", 0.8857, 0.413, 0.4698], ["O", 0.2823, 0.9777, 0.6483], ["Lu", 0.0962, 0.706, 0.5311], ["Lu", 0.3642, 0.8989, 0.782], ["Lu", 0.1561, 0.9807, 0.7019], ["Lu", 0.786, 0.4975, 0.525], ["O", 0.6464, 0.1539, 0.7169], ["O", 0.5571, 0.3008, 0.7848], ["O", 0.0067, 0.6728, 0.7681], ["O", 0.7668, 0.0637, 0.8156], ["Lu", 0.3359, 0.386, 0.9061], ["Lu", 0.1285, 0.6325, 0.8423], ["O", 0.5352, 0.4833, 0.7304], ["Lu", 0.4722, 0.4592, 0.6652], ["O", 0.7212, 0.5274, 0.5933]]}, "structure_after_r2scan": {"lattice_angstrom": [[10.9, 0.0, 0.0], [0.0, 10.9, 0.0], [0.0, 0.0, 30.572]], "sites_fractional": [["Ga", 0.9562, 0.9873, 0.4512], ["Ga", 0.2673, 0.2701, 0.4544], ["Ga", 0.9995, 0.5051, 0.4389], ["Ga", 0.21, 0.7459, 0.445], ["Ga", 0.5044, 0.0105, 0.4413], ["Ga", 0.7839, 0.2818, 0.4472], ["Ga", 0.5049, 0.4744, 0.4567], ["Ga", 0.7666, 0.7463, 0.4433], ["P", 0.1329, 0.3711, 0.4036], ["P", 0.3688, 0.1314, 0.4029], ["P", 0.1075, 0.885, 0.4009], ["P", 0.3767, 0.6264, 0.4116], ["P", 0.627, 0.3757, 0.4028], ["P", 0.8728, 0.1305, 0.4019], ["P", 0.6252, 0.8721, 0.4032], ["P", 0.8748, 0.6259, 0.3948], ["Ga", 0.0041, 0.2489, 0.3576], ["Ga", 0.2454, 0.9991, 0.3574], ["Ga", 0.0013, 0.7538, 0.3544], ["Ga", 0.2557, 0.5031, 0.36], ["Ga", 0.5021, 0.2517, 0.3571], ["Ga", 0.7495, 0.0031, 0.3572], ["Ga", 0.4945, 0.7457, 0.3594], ["Ga", 0.7456, 0.4981, 0.3554], ["P", 0.125, 0.125, 0.312], ["P", 0.375, 0.375, 0.312], ["P", 0.125, 0.625, 0.312], ["P", 0.375, 0.875, 0.312], ["P", 0.625, 0.125, 0.312], ["P", 0.875, 0.375, 0.312], ["P", 0.625, 0.625, 0.312], ["P", 0.875, 0.875, 0.312], ["Ga", 0.0, 0.0, 0.2674], ["Ga", 0.25, 0.25, 0.2674], ["Ga", 0.0, 0.5, 0.2674], ["Ga", 0.25, 0.75, 0.2674], ["Ga", 0.5, 0.0, 0.2674], ["Ga", 0.75, 0.25, 0.2674], ["Ga", 0.5, 0.5, 0.2674], ["Ga", 0.75, 0.75, 0.2674], ["P", 0.125, 0.375, 0.2228], ["P", 0.375, 0.125, 0.2228], ["P", 0.125, 0.875, 0.2228], ["P", 0.375, 0.625, 0.2228], ["P", 0.625, 0.375, 0.2228], ["P", 0.875, 0.125, 0.2228], ["P", 0.625, 0.875, 0.2228], ["P", 0.875, 0.625, 0.2228], ["Ga", 0.0, 0.25, 0.1783], ["Ga", 0.25, 0.0, 0.1783], ["Ga", 0.0, 0.75, 0.1783], ["Ga", 0.25, 0.5, 0.1783], ["Ga", 0.5, 0.25, 0.1783], ["Ga", 0.75, 0.0, 0.1783], ["Ga", 0.5, 0.75, 0.1783], ["Ga", 0.75, 0.5, 0.1783], ["P", 0.125, 0.125, 0.1337], ["P", 0.375, 0.375, 0.1337], ["P", 0.125, 0.625, 0.1337], ["P", 0.375, 0.875, 0.1337], ["P", 0.625, 0.125, 0.1337], ["P", 0.875, 0.375, 0.1337], ["P", 0.625, 0.625, 0.1337], ["P", 0.875, 0.875, 0.1337], ["Ga", 0.0062, 0.9902, 0.0877], ["Ga", 0.2519, 0.2483, 0.0907], ["Ga", 0.0011, 0.4919, 0.0905], ["Ga", 0.2585, 0.7471, 0.0891], ["Ga", 0.5007, 0.0025, 0.0851], ["Ga", 0.7539, 0.2434, 0.0872], ["Ga", 0.5003, 0.5034, 0.0891], ["Ga", 0.7461, 0.7557, 0.0873], ["P", 0.1163, 0.3546, 0.0465], ["P", 0.3795, 0.1432, 0.0418], ["P", 0.1415, 0.868, 0.0423], ["P", 0.38, 0.6258, 0.0416], ["P", 0.6312, 0.3838, 0.0437], ["P", 0.8723, 0.1031, 0.0422], ["P", 0.6188, 0.874, 0.036], ["P", 0.8812, 0.6249, 0.0492], ["Ga", 0.0187, 0.2018, 0.0002], ["Ga", 0.2458, 0.0213, 0.9988], ["Ga", 0.0383, 0.706, 0.0052], ["Ga", 0.2371, 0.4939, 0.0084], ["Ga", 0.4738, 0.3139, 0.9988], ["Ga", 0.7501, 0.9912, 0.988], ["Ga", 0.5123, 0.7304, 0.9877], ["Ga", 0.7448, 0.5271, 0.0025], ["O", 0.6291, 0.0535, 0.5725], ["Lu", 0.8994, 0.8133, 0.7178], ["Lu", 0.8685, 0.63, 0.6264], ["O", 0.7236, 0.6611, 0.4923], ["O", 0.5187, 0.834, 0.7359], ["O", 0.3364, 0.7516, 0.6155], ["O", 0.2584, 0.8231, 0.7276], ["Lu", 0.874, 0.1187, 0.7018], ["O", 0.0936, 0.6264, 0.4662], ["O", 0.3536, 0.7562, 0.851], ["O", 0.645, 0.365, 0.6638], ["O", 0.955, 0.762, 0.9588], ["O", 0.2959, 0.5481, 0.6871], ["O", 0.732, 0.7672, 0.6084], ["O", 0.1833, 0.2445, 0.8906], ["O", 0.5623, 0.8171, 0.5477], ["Lu", 0.008, 0.9215, 0.9237], ["Lu", 0.8064, 0.687, 0.9251], ["O", 0.9631, 0.0789, 0.879], ["Al", 0.7493, 0.3831, 0.617], ["O", 0.8802, 0.3401, 0.5729], ["Lu", 0.8642, 0.2336, 0.8204], ["Lu", 0.1689, 0.0377, 0.5246], ["O", 0.4529, 0.7554, 0.9327], ["O", 0.7664, 0.5222, 0.7704], ["O", 0.7569, 0.8028, 0.7712], ["O", 0.533, 0.6663, 0.6655], ["Al", 0.0279, 0.2177, 0.8975], ["O", 0.0851, 0.4494, 0.7343], ["Lu", 0.8495, 0.6728, 0.8144], ["O", 0.2961, 0.3094, 0.7827], ["O", 0.1606, 0.82, 0.9051], ["O", 0.9874, 0.9309, 0.6601], ["O", 0.3857, 0.3708, 0.4819], ["Lu", 0.2571, 0.1662, 0.8307], ["Lu", 0.2805, 0.1759, 0.6236], ["O", 0.9437, 0.3389, 0.8723], ["O", 0.8561, 0.8649, 0.4737], ["Lu", 0.9085, 0.5056, 0.7209], ["O", 0.5149, 0.6632, 0.7977], ["O", 0.882, 0.4308, 0.6524], ["O", 0.4528, 0.4813, 0.862], ["Lu", 0.626, 0.6612, 0.7358], ["O", 0.9888, 0.9791, 0.748], ["O", 0.9916, 0.0664, 0.5014], ["O", 0.5384, 0.3067, 0.9424], ["Lu", 0.0361, 0.9808, 0.8154], ["O", 0.9301, 0.8503, 0.8511], ["O", 0.7952, 0.9123, 0.9348], ["Lu", 0.7513, 0.298, 0.9302], ["O", 0.1847, 0.5632, 0.5568], ["O", 0.6538, 0.6442, 0.9721], ["O", 0.5008, 0.0529, 0.4974], ["O", 0.7116, 0.2434, 0.8682], ["Lu", 0.3357, 0.8894, 0.8991], ["O", 0.9632, 0.2717, 0.9491], ["Al", 0.0099, 0.9688, 0.6051], ["O", 0.3485, 0.9849, 0.5641], ["O", 0.1886, 0.3542, 0.6119], ["Lu", 0.5784, 0.1829, 0.64], ["O", 0.535, 0.9793, 0.6506], ["Lu", 0.5113, 0.1096, 0.9307], ["Lu", 0.1184, 0.2675, 0.7468], ["Lu", 0.7215, 0.9472, 0.6303], ["O", 0.1976, 0.5078, 0.8929], ["O", 0.4702, 0.0343, 0.7856], ["O", 0.0573, 0.1853, 0.6842], ["Lu", 0.018, 0.4754, 0.9187], ["Lu", 0.5488, 0.2513, 0.5272], ["O", 0.8635, 0.2809, 0.7485], ["Lu", 0.7469, 0.9313, 0.866], ["O", 0.952, 0.6115, 0.876], ["O", 0.4081, 0.2402, 0.5784], ["O", 0.2186, 0.2198, 0.5081], ["O", 0.7064, 0.7314, 0.867], ["Lu", 0.2963, 0.3995, 0.5531], ["O", 0.3581, 0.0109, 0.9542], ["Lu", 0.5687, 0.1559, 0.8325], ["Lu", 0.6484, 0.9726, 0.7523], ["Lu", 0.4221, 0.835, 0.6759], ["O", 0.2457, 0.1083, 0.7406], ["O", 0.2036, 0.8435, 0.4948], ["O", 0.5588, 0.9882, 0.8797], ["Lu", 0.8147, 0.1528, 0.556], ["O", 0.7999, 0.6589, 0.6923], ["O", 0.0864, 0.1112, 0.5916], ["Lu", 0.0084, 0.2908, 0.6241], ["O", 0.7673, 0.951, 0.6983], ["Al", 0.2697, 0.888, 0.5996], ["O", 0.9083, 0.6615, 0.5539], ["O", 0.1188, 0.8693, 0.5785], ["Al", 0.5063, 0.9677, 0.5481], ["O", 0.2295, 0.9697, 0.8301], ["O", 0.0981, 0.0684, 0.971], ["O", 0.8192, 0.4871, 0.9482], ["Lu", 0.2157, 0.5885, 0.6265], ["O", 0.3384, 0.3957, 0.975], ["O", 0.2526, 0.6072, 0.7939], ["Lu", 0.4146, 0.4795, 0.7925], ["O", 0.8108, 0.1501, 0.636], ["O", 0.4148, 0.1958, 0.874], ["O", 0.1111, 0.5706, 0.979], ["Lu", 0.6696, 0.3479, 0.7371], ["Lu", 0.5166, 0.6615, 0.8674], ["O", 0.5977, 0.4431, 0.5064], ["O", 0.8694, 0.9601, 0.5761], ["Lu", 0.17, 0.6271, 0.7323], ["Lu", 0.548, 0.6627, 0.5957], ["O", 0.6589, 0.2831, 0.583], ["Lu", 0.4222, 0.1878, 0.7403], ["O", 0.4125, 0.5093, 0.5979], ["O", 0.7262, 0.2081, 0.4966], ["O", 0.4062, 0.2525, 0.672], ["Lu", 0.7714, 0.8076, 0.5391], ["O", 0.0507, 0.6438, 0.6618], ["O", 0.6893, 0.1291, 0.9617], ["O", 0.0577, 0.1804, 0.8071], ["O", 0.8816, 0.4124, 0.4696], ["O", 0.2683, 0.9783, 0.6478], ["Lu", 0.0886, 0.7065, 0.5309], ["Lu", 0.3765, 0.8389, 0.7862], ["Lu", 0.1498, 0.9801, 0.7039], ["Lu", 0.7825, 0.4953, 0.5259], ["O", 0.6269, 0.1563, 0.7162], ["O", 0.5426, 0.2963, 0.7861], ["O", 0.9877, 0.6788, 0.7616], ["O", 0.747, 0.0615, 0.8092], ["Lu", 0.3445, 0.3728, 0.904], ["Lu", 0.1701, 0.6632, 0.8567], ["O", 0.5253, 0.4851, 0.7324], ["Lu", 0.4599, 0.4645, 0.6667], ["O", 0.711, 0.5297, 0.5934]]}, "definitions": "The barrier for holes is the channel's valence edge less the insulator's, and that for electrons is the insulator's conduction edge less the channel's. By our own rule, the glass's valence edge passes over one filled level for every 20 anions, which in oxides usually puts it 0.2 to 0.7 eV under the highest, and with nitrogen can put it further. Its conduction edge passes over up to as many empty levels that are spread over fewer than ten atoms.", "run_times": ["r²SCAN and HSE06 on the channel's crystal in our DFT code (8 atoms): 15 s on 16 vCPUs (AMD EPYC).", "melt, quench and vibrations of the glass with PET-MAD, 6 runs (100 atoms): 1,459 to 2,030 s each on 4 vCPUs (AMD EPYC, Intel Xeon).", "r²SCAN relaxation of the glass in our DFT code, 6 runs (100 atoms): 178 to 624 s each on 16 vCPUs (AMD EPYC, Intel Xeon).", "levels of the glass in our DFT code, once with HSE06 and twice with dielectric-dependent PBE0, 6 runs (100 atoms): 453 to 827 s each on 16 vCPUs (AMD EPYC, Intel Xeon).", "melt and quench of the insulator on the channel with PET-MAD, 10 runs (220 atoms): 677 to 1,339 s each on 16 vCPUs (AMD EPYC, Intel Xeon).", "r²SCAN relaxation of the stack in our DFT code, 10 runs (220 atoms): 313 to 655 s each on 16 vCPUs (AMD EPYC, Intel Xeon)."]}